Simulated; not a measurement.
{"formula": "BaSrO2", "space_group": "R-3m", "property": "point defect", "of": {"defect": "K on Ba's site"}, "method": {"name": "HSE06 supercell at one k-point, with the atoms held where r²SCAN left them after a search in PBEsol, and corrected for its size", "program": "VASP 6.6.1, with our DFT code for the band gap and the permittivities, and pydefect 0.10.1 for the correction", "known_error": "Only two deep acceptors' levels were checked, which were 0.06 and 0.13 eV deeper than measured; it binds localised holes less deeply than our study in r²SCAN, by up to 2 eV in the widest gaps."}, "notes": ["Charges from +1 to −1 were calculated, in a supercell of 48 atoms whose images lie 10.0 Å apart. There, at one mean-value k-point, away from Γ, VASP relaxed ten defect structures with PBEsol, and then, with r²SCAN, the best at each charge that the defect held. A relaxation stops, often at its first step in the second functional, once it is predicted to gain under 4 meV more in the first or 8 meV in the second, and that gain is counted. One that runs out of steps may have up to 50 meV left. The size correction (after Kumagai and Oba) uses a static permittivity of 28 to 29 by axis.", "Only the nearest neighbours are listed, so longer bonds may be left out.", "The remaining notes are on the crystal's structure and ground state.", "The gap in r²SCAN is typically 20 to 30% too narrow, by our tests."], "caution": "Some of these results are doubtful; see the notes after them.", "values": {"host_band_gap_eV": 4.0, "stable_charges": [0, -1], "further_charges_may_be_stable": true, "transition_levels": [{"charges": "0/-1", "above_valence_band_eV": null, "below_conduction_band_eV": null}]}, "structure": {"cell": {"a": 3.775, "c": 18.621}, "sites": [["Ba", "3a", 0, 0, 0], ["Sr", "3b", 0, 0, 0.5], ["O", "6c", 0, 0, 0.2448]], "relaxed_in": "r²SCAN", "starting_structure": "a calculated one from the Materials Project"}, "ground_state": {"method": "r²SCAN", "program": "our DFT code", "energy_above_hull_meV_per_atom": 23, "magnetic_order": "none"}, "notes_on_the_results": {"notes": ["VASP then ran HSE06 on two of the defect's structures and on the perfect cell, with the atoms held. Those are the states that were stable in r²SCAN or might become so, and the hybrid hasn't tested any other charge. The valence-band top is the perfect cell's highest level, moved by r²SCAN's step from its k-point to the true top, and the gap of 4.0 eV is HSE06's by our DFT code.", "As the Fermi level rises through the gap, the defect's charge goes from 0 to −1. (0/−1) isn't settled: at a charge of 0, the study in r²SCAN, with self-interaction taken out, traps its hole, and the hybrid binds it less than that study does, and by under 0.6 eV if at all, on a structure from that study. It isn't known whether the defect can turn positive.", "Counting from the valence-band top, the study from r²SCAN's energies, in the same gap, has (0/−1) at 0.66 eV. That study's energy at a charge of 0 isn't plain r²SCAN's, whose self-interaction tends to spread a carrier. The trapped hole's energy is taken from its orbital, as calculated in the same structure without that carrier.", "At a charge of −1, it has 6 O at 2.83 Å, where Ba had 6 O at 2.73 Å.", "With self-interaction taken out, the study in r²SCAN traps a hole 0.66 eV from the valence-band top, at a charge of 0. Methods can differ by half an eV or more on such a carrier, even on one structure.", "These further numbers aren't settled. A state at a charge of 0 isn't counted, since a carrier is bound less than in r²SCAN with its self-interaction taken out. If it is counted, then by HSE06's own states, at 0 and −1, (0/−1) lies 0.35 eV above the valence-band top. The energy of so spread a hole depends on the cell. At its one k-point, the perfect crystal's highest filled level lies 0.11 eV below the valence-band top, and the hole gains up to 0.14 eV by exchange with itself.", "No starting structure put a second hole into the first one's distortion, so a state with two may lie lower than any here, which would deepen its level or add one.", "HSE06 often makes so wide a gap too narrow, by a few tenths of an eV or, in the widest, by over 2 eV, so levels may lie further from one edge or both than is given, and one just inside the true gap may be missed.", "The remaining notes are on the crystal's structure and ground state.", "Learned potentials relaxed some other structures of this formula and put them higher, and DFT didn't calculate them, so one may still be lower."]}, "run_times": {"this_property": ["Our DFT code, r²SCAN single point (4 atoms, 108 k-points): 3 s on 4 vCPUs (Intel Xeon 6975P-C).", "Our DFT code, HSE06 single point (4 atoms, 64 k-points): 4 s on 16 vCPUs (AMD EPYC).", "Our DFT code, r²SCAN single point with band energies (4 atoms, 256 k-points, bands at 4 k-points): 4 s on 4 vCPUs (AMD EPYC 9R45).", "Our DFT code, r²SCAN DFPT Γ-point phonons, permittivity and Born charges with their ground state (4 atoms, 108 k-points, further k-points of its own for the field's response): 30 s on 4 vCPUs (Intel Xeon Platinum 8259CL).", "pydefect, finite-size charge corrections, 13 runs: 2 to 4 s each on 4 vCPUs, summing to 33 s.", "Its runs, timed or not, include those on the perfect crystal, and the semilocal search for the defect's structures."]}}